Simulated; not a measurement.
{"formula": "Ru2Ir", "space_group": "C2/m", "property": "electric field gradients and quadrupole couplings", "method": {"name": "r²SCAN", "program": "dft", "known_error": "These runs use's own PAW data, which differ from the ground state's."}, "notes": ["The gradients are for atoms at rest. Vzz is the tensor's principal value of largest size. A coupling is the size of eQVzz/h, for the isotope's tabulated quadrupole moment Q (Stone, IAEA, INDC(NDS)-0833, 2021). A site's number counts its element's sites in the structure's order.", "Spin–orbit coupling is left out, which can move the gradients at and beside Ir. In our tests it moved some heavy elements' by next to nothing, and Bi's in Bi₂Se₃ by over half."], "caution": "Some of these results are doubtful; see the notes after them.", "structure": {"cell": {"a": 9.799, "b": 2.713, "c": 6.373, "beta": 103.66}, "sites": [["Ru", "4i", 0.1405, 0, 0.0284], ["Ru", "4i", 0.1955, 0, 0.6409], ["Ir", "4i", 0.4718, 0, 0.6956]], "relaxed_in": "r²SCAN", "starting_structure": "a calculated one from the Alexandria database"}, "values": {"sites": {"Ru1": {"Vzz_1e21_V_per_m2": -0.48, "asymmetry": 0.95, "isotope": "101Ru", "quadrupole_coupling_size_MHz": 5.38, "highest_NQR_line_MHz": 1.43}, "Ru2": {"Vzz_1e21_V_per_m2": 0.35, "asymmetry": 0.95, "isotope": "101Ru", "quadrupole_coupling_size_MHz": 3.94, "highest_NQR_line_MHz": 1.05}, "Ir": {"Vzz_1e21_V_per_m2": -1.22, "asymmetry": 0.13, "Vzz_axis": "at 41° to its shortest bond (to Ru)", "isotope": "191Ir", "quadrupole_coupling_size_MHz": 24.1, "highest_NQR_line_MHz": 12.1}}}, "ground_state": {"method": "r²SCAN", "program": "dft", "energy_above_hull_meV_per_atom": 5, "magnetic_order": "none"}, "notes_on_the_results": {"notes": ["At Ir, a coarser mesh of k-points changes the gradient by 6%.", "By Löwdin's projections in the DFT code, Ir's d orbitals hold 7.80 electrons, and dxy + dx²−y² − (dxz + dyz)/2 − dz² is +0.05, with z along the axis of Vzz. These counts move charge from anions to cations, so they compare only between sites with like neighbours, and to about 0.03 electron. A positive imbalance makes Vzz more positive, but uneven p orbitals, which aren't counted, often outweigh it.", "The gradient at Ir is less sure than the known error says.", "At Ru1 and Ru2, a coarser mesh of k-points may change the gradient by up to a quarter, or by 0.04 × 10²¹ V/m² where it is small.", "Where the asymmetry is near 1, Vzz's sign and axis say little.", "The remaining notes are on the crystal's structure and ground state.", "The crystal lies 5 meV per atom above another structure of this formula, one from Alexandria in space group Cmcm."]}, "run_times": {"this_property": ["r²SCAN single point with electric field gradients (6 atoms, 5,400 k-points): 49 s on 16 vCPUs (Intel Xeon).", "r²SCAN single point with electric field gradients on a coarser k-mesh as a check (6 atoms, 2,450 k-points): 58 s on 4 vCPUs (Intel Xeon).", "r²SCAN single point (6 atoms, 1,152 k-points): 34 s on 4 vCPUs (Intel Xeon).", "Together these used 19 vCPU-minutes."]}}